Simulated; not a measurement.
{"formula": "Sc2GeSe4", "space_group": "Fd-3m", "property": "point defect", "of": {"defect": "Sc on Ge's site"}, "method": {"name": "r²SCAN+rVV10 supercell at one k-point, searched from several starting structures in PBEsol, corrected for its size, and set against HSE06's band edges", "program": "VASP 6.6.1, with our DFT code for the band edges and the permittivity, and pydefect 0.10.1 for the correction"}, "notes": ["Charges from +1 to −1 were calculated, in a supercell of 56 atoms whose images lie 11.3 Å apart. There, at one mean-value k-point, away from Γ, VASP relaxed eleven defect structures with PBEsol, and then, with r²SCAN+rVV10, the best at each charge that the defect held. A relaxation stops, often at its first step in the second functional, once it is predicted to gain under 4 meV more in the first or 8 meV in the second, and that gain is counted. One that runs out of steps may have up to 50 meV left. The size correction (after Kumagai and Oba) uses a static permittivity of 21.", "Only the nearest neighbours are listed, so longer bonds may be left out."], "caution": "Some of these results are doubtful; see the notes after them.", "structure": {"origin_choice": 2, "cell": {"a": 11.253}, "sites": [["Sc", "16c", 0, 0, 0], ["Ge", "8b", 0.375, 0.375, 0.375], ["Se", "32e", 0.2402, 0.2402, 0.2402]], "relaxed_in": "r²SCAN+rVV10", "starting_structure": "a calculated one from the Open Quantum Materials Database"}, "values": {"host_band_gap_eV": 1.25, "stable_charges": [1, 0], "transition_levels": [{"charges": "+1/0", "above_valence_band_eV": 1.23, "below_conduction_band_eV": 0.02, "kind": "shallow donor"}], "formation_energy_with_fermi_level_at_valence_band_top_eV": {"+1": 0.3, "0": 1.53}, "formation_energy_with_fermi_level_in_mid_gap_eV": 0.93, "growth_for_these_energies": {"favours_the_defect": "most", "chemical_potentials_from_elements_at_0_K_eV": {"Sc": -4.21, "Ge": 0.0}, "in_equilibrium_with": ["the phases into which the crystal would decompose, in its place", "elemental Ge", "solid GeSe from Alexandria", "solid Sc₂Se₃ from the Materials Project"]}, "opposite_growth": {"chemical_potentials_from_elements_at_0_K_eV": {"Sc": -4.31, "Ge": -0.07}, "in_equilibrium_with": ["the phases into which the crystal would decompose, in its place", "solid GeSe from Alexandria", "solid Sc₂Se₃ from the Materials Project", "solid GeSe₂ from the Materials Project"], "adds_to_formation_energy_eV": 0.03}}, "ground_state": {"method": "r²SCAN+rVV10", "program": "our DFT code", "energy_above_hull_meV_per_atom": 88, "magnetic_order": "none"}, "notes_on_the_results": {"notes": ["Aligned by the mean electrostatic potential, HSE06's valence-band top lies 0.05 eV below r²SCAN+rVV10's, and its conduction-band bottom 0.38 eV above r²SCAN+rVV10's, whose gap is 0.82 eV with the supercell's settings. Unless it is said below, a deep level stays put while those edges move, so its depth changes by that edge's shift.", "The level (+1/0) is shallow: no deeper state of its electron was found by a search that began in PBEsol, and a hydrogen-like model with a calculated band mass of 0.66 free-electron masses binds it by roughly 0.02 eV.", "At a charge of +1, it has 4 Se at 2.56 Å, where Ge had 4 Se at 2.63 Å.", "These energies put the crystal 88 meV per atom above its competing phases of other formulas, so it is taken as level with them, which narrows the chemical potentials' range or fixes them.", "Where Sc has a partly filled d or f shell, its levels are less sure, since r²SCAN misplaces such a shell. At a charge of −1 the extra electrons spread widely from each of the search's usual starting structures that settled in PBEsol, whose conduction band lies too low. So four distorted starting structures were relaxed again at a k-point where that band lies 0.17 eV higher. None gave a settled structure with those electrons localised in the gap. A DX centre isn't ruled out.", "No growth is in equilibrium with so unstable a crystal. Its own atoms' chemical potentials are on average 0.09 eV higher than those that are used, and one element's may be many times that, which would shift the formation energies, but not the levels.", "The remaining notes are on the crystal's structure and ground state.", "Another structure of this formula, one built by analogy in space group Pnma, lies 16 meV per atom below the crystal.", "At its size, the gap in r²SCAN+rVV10 is typically 20 to 40% too narrow, by our tests, and can be under half the real one."], "on_the_method": {"known_error": "This sort of defect wasn't checked systematically, but donors' levels deeper than 0.1 eV were 0.4 eV from measured ones on average, and anion vacancies' 0.6 eV; formation energies were 0.5 eV off for Schottky and Frenkel pairs, nearly all in halides, and a like calculation of neutral oxygen vacancies was 0.8 eV off."}}, "run_times": {"this_property": ["Our DFT code, r²SCAN single point, 2 runs (14 atoms): 8 s (3×3×3 k-mesh) and 10 s (5×5×5 k-mesh) on 4 vCPUs (AMD EPYC).", "Our DFT code, r²SCAN single point with band energies, 3 runs (14 atoms, 4×4×4 k-mesh): from 12 s (bands at 15 k-points) to 16 s (bands at 33 k-points) on 4 vCPUs (AMD EPYC), summing to 42 s.", "Our DFT code, HSE06 single point with band energies (14 atoms, 4×4×4 k-mesh, bands at 2 k-points): 1.9 min on 16 vCPUs (AMD EPYC).", "Our DFT code, r²SCAN single point with band energies (14 atoms, 4×4×4 k-mesh, bands at 4 k-points): 9 s on 4 vCPUs (AMD EPYC).", "Our DFT code, r²SCAN DFPT Γ-point phonons, permittivity and Born charges with their ground state (14 atoms, 4×4×4 k-mesh, 6×6×6 k-mesh for the density and further k-points of its own for the field's response): 73 s on 16 vCPUs (AMD EPYC).", "pydefect, finite-size charge corrections, 12 runs: 2 to 4 s each on 4 vCPUs, summing to 28 s.", "Its runs, timed or not, include those on the perfect crystal, and any on an element, but not those behind its hull of competing phases."]}}